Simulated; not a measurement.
{"formula": "Y2ZnAl2", "space_group": "C2/m", "property": "Bader charges", "method": {"name": "r²SCAN, with Bader's analysis of the density", "program": "our DFT code", "known_error": "In our tests on over 100 crystals, our DFT code's and VASP's mean charges of an element differed by 0.01 e in the median, and by about 0.3 e at most, in perchlorates, where our DFT code's match a calculation with all the electrons."}, "notes": ["Sites are numbered by element in the order of the structure's list, and are given only where an element's atoms differ by 0.05 e or more.", "A Bader charge is not an oxidation state: in a salt it's usually smaller, and in an alloy it also counts how the atoms share the space.", "Our own script averages the atoms' charges, and gives any maximum of the density on a bond between two like atoms of a non-metal or metalloid to those atoms.", "Electrons between the atoms, as in an electride, count as an atom's unless the density has a maximum there.", "The remaining notes are on the crystal's structure and ground state.", "r²SCAN can give a metal moments that are too large, or that the real one lacks, and can choose the wrong order."], "caution": "The crystal's structure or ground state is in some doubt; see the notes after the results.", "structure": {"cell": {"a": 10.749, "b": 4.436, "c": 10.557, "beta": 117.63}, "sites": [["Y", "4i", 0.0127, 0, 0.3302], ["Y", "4i", 0.1842, 0, 0.0974], ["Zn", "4i", 0.2738, 0, 0.653], ["Al", "4i", 0.3579, 0, 0.4366], ["Al", "4i", 0.4864, 0, 0.119]], "relaxed_in": "r²SCAN", "starting_structure": "a calculated one from the Alexandria database"}, "values": {"mean_charges_e": {"Y": 1.49, "Zn": -1.51, "Al": -0.74}, "charges_of_unlike_sites_e": {"Y1": 1.52, "Y2": 1.47, "Al1": -0.18, "Al2": -1.3}, "mean_basin_volumes_Å3": {"Y": 18.0, "Zn": 25.4, "Al": 25.0}}, "ground_state": {"method": "r²SCAN", "program": "our DFT code", "energy_above_hull_meV_per_atom": 0, "magnetic_order": "ferromagnetic", "kind_of_order_is_decided_in_this_method": false}, "notes_on_the_results": {"notes": ["The remaining notes are on the crystal's structure and ground state.", "The magnetic order is undecided, since the lowest states are too close to rank with confidence."]}, "run_times": {"this_property": ["Our DFT code, r²SCAN single point with Bader charges (10 atoms, 512 k-points, spin-polarised): 45 s on 16 vCPUs (AMD EPYC)."]}}